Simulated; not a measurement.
{"formula": "ScCuAg", "space_group": "P4/nmm", "property": "Bader charges", "method": {"name": "r²SCAN, with Bader's analysis of the density", "program": "our DFT code", "known_error": "In our tests on over 100 crystals, our DFT code's and VASP's mean charges of an element differed by 0.01 e in the median, and by about 0.3 e at most, in perchlorates, where our DFT code's match a calculation with all the electrons."}, "notes": ["A Bader charge is not an oxidation state: in a salt it's usually smaller, and in an alloy it also counts how the atoms share the space.", "Our own script averages the atoms' charges, and gives any maximum of the density on a bond between two like atoms of a non-metal or metalloid to those atoms.", "Electrons between the atoms, as in an electride, count as an atom's unless the density has a maximum there."], "values": {"mean_charges_e": {"Sc": 1.55, "Cu": -0.79, "Ag": -0.76}, "mean_basin_volumes_Å3": {"Sc": 11.0, "Cu": 17.9, "Ag": 21.3}}, "structure": {"origin_choice": 2, "cell": {"a": 3.402, "c": 8.678}, "sites": [["Sc", "2c", 0.25, 0.25, 0.2309], ["Cu", "2c", 0.25, 0.25, 0.9257], ["Ag", "2c", 0.25, 0.25, 0.5892]], "relaxed_in": "r²SCAN", "starting_structure": "a calculated one from the Open Quantum Materials Database"}, "ground_state": {"method": "r²SCAN", "program": "our DFT code", "energy_above_hull_meV_per_atom": 19, "magnetic_order": "none"}, "run_times": {"this_property": ["Our DFT code, r²SCAN single point with Bader charges (6 atoms, 800 k-points): 16 s on 4 vCPUs (AMD EPYC)."]}}